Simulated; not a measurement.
{"formula": "Mg14NiMnO16", "space_group": "Pmmm", "property": "band gap", "method": {"name": "HSE06, without phonons or spin–orbit coupling", "program": "dft", "known_error": "In our tests on 44 magnetic insulators of 3d metals, HSE06 missed the measured gap, mostly an edge of absorption, by 0.7 eV on average, and was usually too wide."}, "notes": ["Excitations within a partly filled d shell can absorb light far below this gap.", "The remaining notes are on the crystal's structure and ground state.", "r²SCAN+U can choose the wrong magnetic order, or give one to a crystal that really has none."], "caution": "The crystal's structure or ground state is in some doubt; see the notes after the results.", "structure": {"cell": {"a": 4.22, "b": 8.442, "c": 8.441}, "sites": [["Mg", "1a", 0, 0, 0], ["Mg", "1e", 0, 0.5, 0], ["Mg", "2o", 0.5, 0.2495, 0], ["Mg", "2p", 0.5, 0.2467, 0.5], ["Mg", "2s", 0.5, 0, 0.2511], ["Mg", "2t", 0.5, 0.5, 0.2481], ["Mg", "4u", 0, 0.2483, 0.2497], ["Ni", "1c", 0, 0, 0.5], ["Mn", "1g", 0, 0.5, 0.5], ["O", "1b", 0.5, 0, 0], ["O", "1d", 0.5, 0, 0.5], ["O", "1f", 0.5, 0.5, 0], ["O", "1h", 0.5, 0.5, 0.5], ["O", "2m", 0, 0.2488, 0], ["O", "2n", 0, 0.2444, 0.5], ["O", "2q", 0, 0, 0.248], ["O", "2r", 0, 0.5, 0.2431], ["O", "4v", 0.5, 0.25, 0.2508]], "relaxed_in": "r²SCAN+U (U = 2.4 eV on Ni and 1.7 eV on Mn)", "starting_structure": "a calculated one from the Materials Project"}, "values": {"band_gap_eV": 4.01, "gap_type": null, "least_direct_gap_eV": null, "sizes_of_the_largest_moments_within_atomic_spheres_μB": {"Mn": 4.14, "Ni": 1.67}}, "ground_state": {"method": "r²SCAN+U", "program": "dft", "energy_above_hull_meV_per_atom": 7, "band_gap_eV": 2.82, "magnetic_order": "antiferromagnetic"}, "notes_on_the_results": {"notes": ["Whether the gap is direct is left open, since the calculated cell, of 64 atoms, is nearly 32 copies of a smaller one, whose bands it folds together.", "The remaining notes are on the crystal's structure and ground state.", "The lowest calculated mixture of competing phases rests on the fitted energy of Ni, with which that metal's compounds are usually off by 0.1 eV for each of its atoms, and seldom by over 0.3. Alloys and other metal-rich compounds of Ni are left out in r²SCAN+U, and one of them might lower the mixture."]}, "run_times": {"this_property": ["HSE06 single point with band energies (64 atoms, 8 k-points, bands at 4 k-points, spin-polarised): 59 s on 32 vCPUs (AMD EPYC)."]}}